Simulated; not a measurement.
{"material": "ZrRu on AlGaSb₂(001)", "family": "metallic compounds on III–V and II–VI semiconductors", "design": {"semiconductor": "AlGaSb2", "face": "(001)", "contact": "ZrRu"}, "name": "ZrRu on AlGaSb₂(001)", "semiconductor": "AlGaSb2", "semiconductor_face": "(001)", "contact": "ZrRu", "contact_structure": "relaxed from COD 1539013", "contact_space_group": "Pm-3m", "spin": "none, so any magnetic order is left out", "terminating_element": null, "segregated_element": null, "method": "Periodic cells of alternating semiconductor and contact, each with two interfaces and its own orientation of the contact, which takes the strain. The learned potential PET-MAD chose each cell's endings and arrangement. Our DFT code then relaxed all but the semiconductor's middle in r²SCAN (PAW, 480 eV). A barrier joins r²SCAN's Fermi level to the bulk's HSE06 band edges through the electrostatic potential in that middle, with spin–orbit coupling in the valence edge. It and the interface energy are means of the cell's two interfaces. The interface energy is against the bulk semiconductor and the strained contact, whose strain energy is the learned potential's, at the chemical potentials given, which are in the middle of any range that is left free, and against the pure element for any added atoms. That with no reservoir has each cell at the potentials that favour it least, of those that the two crystals allow with the difference between the two mixed elements held as given. A relaxation has settled once its forces are under 0.12 eV/Å and the next step promises under 0.03 eV, or once they are under 0.35 eV/Å and two steps have gained under 0.03 eV.", "check_against_measurements": {"summary": "This method failed its comparison with measurements on such contacts. Against 47 published barriers of cleanly laid contacts on III–V crystals, nearly all pure metals and two on an antimony-covered face, it was 0.30 eV off (root mean square), and 0.19 eV too low on average. The difference between two contacts on one crystal was 0.22 eV off, which is worse than the 0.17 eV of predicting none, though the difference between two semiconductors under one metal did beat that. These compounds, the ordered alloys and interface energies are unchecked. So these values are this method's, and aren't known to be a real contact's.", "properties": {}}, "notes": ["every interface is clean and at 0 K; the search lets the outer 3 to 4 Å of each crystal mix, which for a reactive metal can take up most or all of the contact, as that may be only 11 Å thick", "the search is short and can miss the lowest arrangement, and the barriers have no image lowering or band bending", "the k-mesh is shifted to leave out the zone's centre, so states at a band's very edge aren't sampled; a negative barrier means that the Fermi level lies in the band, and its size is rough", "VASP supplied the band edges' small steps from the k-mesh to the true extrema, and the spin–orbit shift", "the two mixed elements' chemical potentials differ as the energies of formation of AlSb and GaSb do, or as nearly as the contact allows", "AlGaSb₂ is an ordered crystal, which stands for the alloy with equal parts", "a parent compound's calculated gap is 0.2 to 0.4 eV too narrow, so this crystal's is probably narrower than the real alloy's"], "caution": "Some of these results are doubtful; see the notes after them.", "electron_barrier_eV": 0.54, "hole_barrier_eV": 0.31, "hse06_band_gap_eV": 0.85, "interface_energy_J_per_m2": 0.6, "interface_energy_with_no_reservoir_J_per_m2": 0.96, "values_are": "means over the cells", "cells_without_a_result": 0, "barrier_standard_error_eV": 0.09, "barrier_standard_error_is": "from the difference between a cell's two interfaces", "chemical_potentials_against_the_elements_eV": {"Al": -0.3, "Ga": -0.23, "Sb": -0.23, "Zr": -0.73, "Ru": -0.73}, "cells": [{"contact_face": "(100)", "contact_strains_percent": [-0.3, -0.3], "area_angstrom2": 95.0, "formula": "Al20Ga20Ru36Sb48Zr46", "electron_barrier_eV": 0.63, "hole_barrier_eV": 0.22, "interface_energy_J_per_m2": 0.77, "rough_electron_barriers_at_the_semiconductors_upper_and_lower_faces_from_the_field_in_its_middle_eV": [0.55, 0.71], "k_mesh": [4, 4, 1], "largest_force_eV_per_angstrom": 0.031, "relaxation_settled": true, "thickest_mixed_layer_angstrom": 0.1, "contact_atoms": 82, "contact_atoms_over_3.6_angstrom_from_the_semiconductors": 63, "structure_from_the_learned_potential": {"lattice_angstrom": [[4.358, 8.716, 0.0], [-8.716, 4.358, 0.0], [0.799, -0.084, 42.576]], "species": ["Zr", "Zr", "Zr", "Zr", "Zr", "Zr", "Zr", "Zr", "Zr", "Ru", "Ru", "Ru", "Ru", "Ru", "Ru", "Ru", "Ru", "Ru", "Zr", "Zr", "Zr", "Zr", "Zr", "Zr", "Zr", "Zr", "Zr", "Sb", "Sb", "Sb", "Sb", "Sb", "Sb", "Al", "Al", "Zr", "Al", "Al", "Al", "Sb", "Sb", "Sb", "Sb", "Sb", "Ga", "Ga", "Ga", "Ga", "Ga", "Sb", "Sb", "Sb", "Sb", "Sb", "Al", "Al", "Al", "Al", "Al", "Sb", "Sb", "Sb", "Sb", "Sb", "Ga", "Ga", "Ga", "Ga", "Ga", "Sb", "Sb", "Sb", "Sb", "Sb", "Al", "Al", "Al", "Al", "Al", "Sb", "Sb", "Sb", "Sb", "Sb", "Ga", "Ga", "Ga", "Ga", "Ga", "Sb", "Sb", "Sb", "Sb", "Sb", "Al", "Al", "Al", "Al", "Al", "Sb", "Sb", "Sb", "Sb", "Sb", "Ga", "Ga", "Ga", "Ga", "Ga", "Sb", "Sb", "Sb", "Sb", "Sb", "Sb", "Sb", "Zr", "Zr", "Zr", "Zr", "Zr", "Zr", "Zr", "Zr", "Zr", "Ru", "Ru", "Ru", "Ru", "Ru", "Ru", "Ru", "Ru", "Ru", "Zr", "Zr", "Zr", "Zr", "Zr", "Zr", "Zr", "Zr", "Zr", "Ru", "Ru", "Ru", "Ru", "Ru", "Ru", "Ru", "Ru", "Ru", "Zr", "Zr", "Zr", "Zr", "Zr", "Zr", "Zr", "Zr", "Zr", "Ru", "Ru", "Ru", "Ru", "Ru", "Ru", "Ru", "Ru", "Ru"], "cartesian_positions_angstrom": [[-6.524, 4.355, -17.684], [-0.695, 8.713, -17.672], [0.716, 4.352, -17.658], [-0.727, 1.435, -17.66], [-3.61, 2.912, -17.666], [-3.608, 10.156, -17.665], [-5.084, 7.27, -17.656], [2.192, 7.236, -17.652], [-2.17, 5.828, -17.653], [-5.792, 9.412, -16.05], [-2.906, 8.012, -16.052], [1.49, 9.443, -16.051], [-1.476, 3.616, -16.048], [-4.353, 5.101, -16.04], [-4.346, 12.321, -16.037], [-1.432, 10.908, -16.023], [-7.267, 6.515, -16.016], [0.007, 6.53, -15.949], [-6.52, 4.362, -14.408], [-0.583, 8.82, -14.378], [0.597, 4.242, -14.367], [-2.32, 5.957, -14.325], [2.328, 7.098, -14.319], [-0.776, 1.37, -14.303], [-3.57, 2.971, -14.298], [-3.537, 10.09, -14.29], [-5.155, 7.352, -14.273], [-4.045, 12.285, -12.26], [-4.661, 5.142, -12.244], [1.469, 9.146, -12.218], [-1.461, 3.927, -12.208], [-2.496, 8.255, -12.158], [-6.22, 9.167, -12.134], [-7.472, 6.488, -12.13], [-1.24, 10.936, -12.125], [0.004, 6.532, -12.046], [2.389, 6.92, -10.477], [-2.386, 6.173, -10.47], [-2.179, 2.176, -10.269], [0.29, 2.08, -9.355], [-0.289, 10.988, -9.355], [-4.061, 10.885, -9.207], [-4.651, 6.552, -9.199], [0.002, 6.533, -9.094], [-4.401, 4.411, -7.705], [-4.361, 8.719, -7.688], [0.043, -0.057, -7.704], [0.038, 4.243, -7.718], [-0.039, 8.825, -7.718], [-6.537, 4.358, -6.152], [2.179, 4.358, -6.152], [2.179, 8.716, -6.152], [-2.179, 4.358, -6.152], [-2.179, 8.716, -6.152], [-2.179, 10.896, -4.608], [-6.537, 6.537, -4.608], [2.179, 6.537, -4.608], [-2.179, 2.179, -4.608], [-2.179, 6.537, -4.608], [-4.358, 2.179, -3.064], [-4.358, 6.537, -3.064], [-4.358, 10.896, -3.064], [0.0, 2.179, -3.064], [0.0, 6.537, -3.064], [-4.358, 4.358, -1.532], [-4.358, 8.716, -1.532], [0.0, 0.0, -1.532], [0.0, 4.358, -1.532], [0.0, 8.716, -1.532], [-6.537, 4.358, 0.0], [2.179, 4.358, 0.0], [2.179, 8.716, 0.0], [-2.179, 4.358, 0.0], [-2.179, 8.716, 0.0], [-2.179, 10.896, 1.544], [-6.537, 6.537, 1.544], [2.179, 6.537, 1.544], [-2.179, 2.179, 1.544], [-2.179, 6.537, 1.544], [-4.358, 2.179, 3.088], [-4.358, 6.537, 3.088], [-4.358, 10.896, 3.088], [0.0, 2.179, 3.088], [0.0, 6.537, 3.088], [-4.358, 4.358, 4.62], [-4.358, 8.716, 4.62], [0.0, 0.0, 4.62], [0.0, 4.358, 4.62], [0.0, 8.716, 4.62], [-6.537, 4.358, 6.152], [2.179, 4.358, 6.152], [2.179, 8.716, 6.152], [-2.179, 4.358, 6.152], [-2.179, 8.716, 6.152], [-2.184, 10.92, 7.705], [-6.539, 6.536, 7.687], [2.158, 6.516, 7.704], [-2.24, 2.144, 7.696], [-2.152, 6.566, 7.666], [-0.02, 2.105, 9.194], [-4.331, 6.544, 9.204], [-4.371, 10.908, 9.259], [-0.013, 6.526, 9.274], [-4.394, 2.24, 9.308], [-0.944, 4.256, 10.431], [-3.424, 4.43, 10.505], [-4.005, 8.696, 10.701], [0.013, 8.762, 10.846], [4.182, 8.711, 10.833], [-1.99, 8.278, 12.62], [2.1, 9.328, 12.641], [0.897, 6.386, 12.859], [-0.439, 3.521, 12.986], [-5.175, 9.176, 13.031], [-3.249, 12.44, 13.062], [-3.828, 4.898, 13.082], [-1.416, 5.788, 14.863], [-2.848, 10.057, 14.919], [-2.748, 2.789, 14.927], [3.044, 7.264, 14.934], [0.076, 8.645, 14.96], [0.143, 1.39, 15.016], [-4.294, 7.154, 15.027], [-5.693, 4.224, 15.136], [1.512, 4.31, 15.136], [-0.629, 10.777, 16.633], [-2.108, 7.892, 16.658], [2.286, 9.352, 16.673], [-6.447, 6.446, 16.695], [0.8, 6.465, 16.697], [-3.53, 4.99, 16.715], [-0.645, 3.548, 16.718], [-5.006, 9.363, 16.723], [-3.548, 12.245, 16.731], [-1.372, 5.724, 18.293], [0.085, 8.623, 18.295], [-2.818, 10.065, 18.301], [-2.811, 2.806, 18.302], [2.993, 7.18, 18.312], [0.091, 1.358, 18.346], [-4.272, 7.17, 18.347], [-5.718, 4.25, 18.37], [1.535, 4.277, 18.376], [-6.452, 6.441, 19.994], [-3.546, 4.988, 19.985], [-0.642, 3.539, 19.985], [-3.544, 12.25, 19.991], [-0.638, 10.795, 19.967], [2.265, 9.348, 19.974], [-5.001, 9.349, 19.987], [-2.095, 7.896, 19.97], [0.809, 6.448, 19.982], [-5.724, 4.265, 21.626], [-2.817, 2.815, 21.61], [0.084, 1.36, 21.627], [-2.818, 10.076, 21.61], [0.088, 8.626, 21.606], [2.992, 7.172, 21.62], [-4.272, 7.174, 21.627], [-1.368, 5.723, 21.614], [1.536, 4.269, 21.637], [-6.461, 6.444, 23.267], [-3.549, 4.999, 23.259], [-0.648, 3.543, 23.258], [-3.547, 12.247, 23.262], [-0.635, 10.803, 23.253], [2.266, 9.345, 23.252], [-5.005, 9.347, 23.258], [-2.091, 7.902, 23.249], [0.809, 6.445, 23.277]]}, "structure_relaxed_in_r2scan": {"lattice_angstrom": [[4.358, 8.716, 0.0], [-8.716, 4.358, 0.0], [0.825, -0.077, 42.478]], "species": ["Zr", "Zr", "Zr", "Zr", "Zr", "Zr", "Zr", "Zr", "Zr", "Ru", "Ru", "Ru", "Ru", "Ru", "Ru", "Ru", "Ru", "Ru", "Zr", "Zr", "Zr", "Zr", "Zr", "Zr", "Zr", "Zr", "Zr", "Sb", "Sb", "Sb", "Sb", "Sb", "Sb", "Al", "Al", "Zr", "Al", "Al", "Al", "Sb", "Sb", "Sb", "Sb", "Sb", "Ga", "Ga", "Ga", "Ga", "Ga", "Sb", "Sb", "Sb", "Sb", "Sb", "Al", "Al", "Al", "Al", "Al", "Sb", "Sb", "Sb", "Sb", "Sb", "Ga", "Ga", "Ga", "Ga", "Ga", "Sb", "Sb", "Sb", "Sb", "Sb", "Al", "Al", "Al", "Al", "Al", "Sb", "Sb", "Sb", "Sb", "Sb", "Ga", "Ga", "Ga", "Ga", "Ga", "Sb", "Sb", "Sb", "Sb", "Sb", "Al", "Al", "Al", "Al", "Al", "Sb", "Sb", "Sb", "Sb", "Sb", "Ga", "Ga", "Ga", "Ga", "Ga", "Sb", "Sb", "Sb", "Sb", "Sb", "Sb", "Sb", "Zr", "Zr", "Zr", "Zr", "Zr", "Zr", "Zr", "Zr", "Zr", "Ru", "Ru", "Ru", "Ru", "Ru", "Ru", "Ru", "Ru", "Ru", "Zr", "Zr", "Zr", "Zr", "Zr", "Zr", "Zr", "Zr", "Zr", "Ru", "Ru", "Ru", "Ru", "Ru", "Ru", "Ru", "Ru", "Ru", "Zr", "Zr", "Zr", "Zr", "Zr", "Zr", "Zr", "Zr", "Zr", "Ru", "Ru", "Ru", "Ru", "Ru", "Ru", "Ru", "Ru", "Ru"], "cartesian_positions_angstrom": [[-6.533, 4.355, -17.64], [-0.711, 8.719, -17.643], [0.72, 4.351, -17.637], [-0.726, 1.444, -17.634], [-3.623, 2.908, -17.637], [-3.622, 10.16, -17.608], [-5.085, 7.268, -17.607], [2.188, 7.248, -17.634], [-2.178, 5.822, -17.634], [-5.8, 9.425, -16.001], [-2.905, 8.004, -16.003], [1.476, 9.444, -16.033], [-1.467, 3.625, -16.033], [-4.362, 5.091, -16.023], [-4.345, 12.337, -16.022], [-1.434, 10.906, -16.006], [-7.273, 6.522, -16.003], [0.005, 6.535, -15.984], [-6.531, 4.357, -14.423], [-0.646, 8.785, -14.413], [0.655, 4.286, -14.412], [-2.272, 5.851, -14.392], [2.281, 7.22, -14.391], [-0.781, 1.426, -14.327], [-3.569, 2.929, -14.328], [-3.636, 10.134, -14.268], [-5.07, 7.296, -14.267], [-4.116, 12.37, -12.235], [-4.589, 5.058, -12.234], [1.425, 9.158, -12.251], [-1.417, 3.913, -12.25], [-2.571, 8.137, -12.276], [-6.138, 9.291, -12.273], [-7.42, 6.489, -12.224], [-1.288, 10.941, -12.224], [0.003, 6.536, -12.156], [2.342, 6.86, -10.417], [-2.337, 6.215, -10.416], [-2.177, 2.178, -10.314], [0.297, 2.064, -9.403], [-0.293, 11.01, -9.405], [-4.098, 10.858, -9.17], [-4.616, 6.576, -9.173], [0.002, 6.536, -9.073], [-4.4, 4.407, -7.702], [-4.358, 8.716, -7.638], [0.042, -0.048, -7.7], [0.033, 4.212, -7.723], [-0.032, 8.862, -7.724], [-6.537, 4.358, -6.152], [2.179, 4.358, -6.152], [2.179, 8.716, -6.152], [-2.179, 4.358, -6.152], [-2.179, 8.716, -6.152], [-2.179, 10.896, -4.608], [-6.537, 6.537, -4.608], [2.179, 6.537, -4.608], [-2.179, 2.179, -4.608], [-2.179, 6.537, -4.608], [-4.358, 2.179, -3.064], [-4.358, 6.537, -3.064], [-4.358, 10.896, -3.064], [0.0, 2.179, -3.064], [0.0, 6.537, -3.064], [-4.358, 4.358, -1.532], [-4.358, 8.716, -1.532], [0.0, 0.0, -1.532], [0.0, 4.358, -1.532], [0.0, 8.716, -1.532], [-6.537, 4.358, 0.0], [2.179, 4.358, 0.0], [2.179, 8.716, 0.0], [-2.179, 4.358, 0.0], [-2.179, 8.716, 0.0], [-2.179, 10.896, 1.544], [-6.537, 6.537, 1.544], [2.179, 6.537, 1.544], [-2.179, 2.179, 1.544], [-2.179, 6.537, 1.544], [-4.358, 2.179, 3.088], [-4.358, 6.537, 3.088], [-4.358, 10.896, 3.088], [0.0, 2.179, 3.088], [0.0, 6.537, 3.088], [-4.358, 4.358, 4.62], [-4.358, 8.716, 4.62], [0.0, 0.0, 4.62], [0.0, 4.358, 4.62], [0.0, 8.716, 4.62], [-6.537, 4.358, 6.152], [2.179, 4.358, 6.152], [2.179, 8.716, 6.152], [-2.179, 4.358, 6.152], [-2.179, 8.716, 6.152], [-2.165, 10.919, 7.708], [-6.54, 6.535, 7.693], [2.154, 6.521, 7.693], [-2.218, 2.135, 7.709], [-2.165, 6.572, 7.67], [-0.011, 2.106, 9.226], [-4.339, 6.546, 9.216], [-4.37, 10.918, 9.23], [-0.015, 6.523, 9.265], [-4.376, 2.235, 9.336], [-0.932, 4.272, 10.448], [-3.392, 4.44, 10.518], [-4.088, 8.718, 10.698], [-0.013, 8.73, 10.852], [4.2, 8.696, 10.844], [-2.007, 8.192, 12.775], [2.112, 9.304, 12.74], [0.888, 6.369, 12.895], [-0.421, 3.557, 13.006], [-5.124, 9.206, 13.066], [-3.203, 12.465, 13.059], [-3.871, 4.85, 13.064], [-1.394, 5.771, 14.955], [-2.819, 10.095, 14.999], [-2.776, 2.833, 14.997], [3.064, 7.246, 14.984], [0.095, 8.66, 15.034], [0.103, 1.381, 15.04], [-4.234, 7.161, 15.041], [-5.7, 4.279, 15.152], [1.561, 4.248, 15.156], [-0.615, 10.803, 16.668], [-2.073, 7.914, 16.679], [2.289, 9.366, 16.685], [-6.43, 6.461, 16.708], [0.829, 6.472, 16.679], [-3.507, 5.007, 16.714], [-0.623, 3.565, 16.707], [-4.977, 9.372, 16.716], [-3.538, 12.267, 16.718], [-1.346, 5.737, 18.29], [0.104, 8.641, 18.295], [-2.801, 10.086, 18.306], [-2.798, 2.823, 18.303], [3.008, 7.189, 18.295], [0.101, 1.373, 18.322], [-4.247, 7.188, 18.326], [-5.704, 4.274, 18.347], [1.559, 4.283, 18.346], [-6.432, 6.46, 19.974], [-3.525, 5.006, 19.963], [-0.624, 3.556, 19.96], [-3.529, 12.269, 19.965], [-0.621, 10.812, 19.96], [2.279, 9.364, 19.955], [-4.978, 9.365, 19.966], [-2.072, 7.913, 19.957], [0.831, 6.462, 19.957], [-5.708, 4.278, 21.59], [-2.802, 2.827, 21.577], [0.102, 1.374, 21.584], [-2.802, 10.089, 21.588], [0.105, 8.639, 21.574], [3.012, 7.184, 21.575], [-4.254, 7.186, 21.594], [-1.352, 5.734, 21.573], [1.555, 4.278, 21.589], [-6.434, 6.458, 23.216], [-3.529, 5.009, 23.212], [-0.625, 3.554, 23.205], [-3.528, 12.265, 23.213], [-0.624, 10.816, 23.212], [2.283, 9.362, 23.204], [-4.982, 9.36, 23.216], [-2.074, 7.915, 23.213], [0.829, 6.459, 23.208]]}}, {"contact_face": "(100)", "contact_strains_percent": [-5.4, -5.4], "area_angstrom2": 38.0, "formula": "Al8Ga9Ru16Sb16Zr16", "electron_barrier_eV": 0.42, "hole_barrier_eV": 0.43, "interface_energy_J_per_m2": 0.24, "rough_electron_barriers_at_the_semiconductors_upper_and_lower_faces_from_the_field_in_its_middle_eV": [0.64, 0.2], "k_mesh": [4, 4, 1], "largest_force_eV_per_angstrom": 0.047, "relaxation_settled": true, "thickest_mixed_layer_angstrom": 0.4, "contact_atoms": 32, "contact_atoms_over_3.6_angstrom_from_the_semiconductors": 16, "structure_from_the_learned_potential": {"lattice_angstrom": [[4.358, 4.358, 0.0], [-4.358, 4.358, 0.0], [2.043, -2.121, 38.357]], "species": ["Ru", "Ru", "Ru", "Ru", "Al", "Sb", "Zr", "Zr", "Ga", "Al", "Sb", "Sb", "Ga", "Ga", "Sb", "Sb", "Al", "Al", "Sb", "Sb", "Ga", "Ga", "Sb", "Sb", "Al", "Al", "Sb", "Sb", "Ga", "Ga", "Sb", "Sb", "Al", "Al", "Sb", "Sb", "Ga", "Zr", "Zr", "Sb", "Ga", "Ru", "Ru", "Ru", "Ru", "Zr", "Zr", "Zr", "Zr", "Ru", "Ru", "Ru", "Ru", "Zr", "Zr", "Zr", "Zr", "Ru", "Ru", "Ru", "Ru", "Zr", "Zr", "Zr", "Zr"], "cartesian_positions_angstrom": [[-2.179, 6.476, -14.209], [2.181, 6.489, -14.187], [-0.001, 8.661, -14.176], [0.002, 4.303, -14.177], [2.179, 4.319, -12.84], [-2.177, 4.282, -12.473], [-0.041, 6.485, -12.441], [0.046, 2.126, -12.442], [2.176, 3.138, -10.497], [2.174, 5.662, -10.473], [0.017, 2.184, -9.235], [-0.027, 6.545, -9.233], [0.04, 0.006, -7.69], [-0.04, 4.364, -7.691], [2.179, 4.358, -6.152], [-2.179, 4.358, -6.152], [2.179, 2.179, -4.608], [2.179, 6.537, -4.608], [0.0, 6.537, -3.064], [0.0, 2.179, -3.064], [0.0, 0.0, -1.532], [0.0, 4.358, -1.532], [2.179, 4.358, 0.0], [-2.179, 4.358, 0.0], [2.179, 2.179, 1.544], [2.179, 6.537, 1.544], [0.0, 6.537, 3.088], [0.0, 2.179, 3.088], [0.0, 0.0, 4.62], [0.0, 4.358, 4.62], [2.179, 4.358, 6.152], [-2.179, 4.358, 6.152], [2.172, 2.194, 7.699], [2.171, 6.522, 7.699], [-0.011, 2.412, 9.236], [-0.012, 6.293, 9.238], [-4.001, 4.353, 10.312], [-0.098, 2.172, 12.222], [-0.1, 6.542, 12.223], [2.08, 4.36, 12.225], [-2.353, 4.358, 12.528], [-0.146, 4.357, 13.901], [2.041, 2.183, 13.938], [2.041, 6.53, 13.938], [4.208, 4.357, 14.004], [-0.134, 2.186, 15.646], [-2.305, 4.357, 15.633], [2.033, 4.357, 15.634], [-0.134, 6.529, 15.647], [-0.136, 4.356, 17.368], [2.042, 2.179, 17.358], [2.043, 6.534, 17.358], [4.221, 4.357, 17.353], [-0.134, 2.179, 19.061], [-2.314, 4.36, 19.054], [2.046, 4.36, 19.055], [-0.134, 6.54, 19.057], [-0.136, 4.358, 20.757], [2.039, 2.179, 20.763], [2.047, 6.538, 20.763], [4.222, 4.359, 20.757], [-0.134, 2.179, 22.482], [-2.315, 4.361, 22.474], [2.046, 4.361, 22.474], [-0.134, 6.541, 22.468]]}, "structure_relaxed_in_r2scan": {"lattice_angstrom": [[4.358, 4.358, 0.0], [-4.358, 4.358, 0.0], [2.028, -2.084, 38.335]], "species": ["Ru", "Ru", "Ru", "Ru", "Al", "Sb", "Zr", "Zr", "Ga", "Al", "Sb", "Sb", "Ga", "Ga", "Sb", "Sb", "Al", "Al", "Sb", "Sb", "Ga", "Ga", "Sb", "Sb", "Al", "Al", "Sb", "Sb", "Ga", "Ga", "Sb", "Sb", "Al", "Al", "Sb", "Sb", "Ga", "Zr", "Zr", "Sb", "Ga", "Ru", "Ru", "Ru", "Ru", "Zr", "Zr", "Zr", "Zr", "Ru", "Ru", "Ru", "Ru", "Zr", "Zr", "Zr", "Zr", "Ru", "Ru", "Ru", "Ru", "Zr", "Zr", "Zr", "Zr"], "cartesian_positions_angstrom": [[-2.179, 6.406, -14.234], [2.18, 6.458, -14.161], [-0.022, 8.614, -14.159], [0.023, 4.256, -14.159], [2.18, 4.275, -12.834], [-2.178, 4.248, -12.503], [-0.079, 6.451, -12.417], [0.081, 2.092, -12.416], [2.177, 3.196, -10.415], [2.179, 5.659, -10.413], [0.027, 2.19, -9.214], [-0.03, 6.549, -9.217], [0.022, 0.005, -7.68], [-0.022, 4.365, -7.68], [2.179, 4.358, -6.152], [-2.179, 4.358, -6.152], [2.179, 2.179, -4.608], [2.179, 6.537, -4.608], [0.0, 6.537, -3.064], [0.0, 2.179, -3.064], [0.0, 0.0, -1.532], [0.0, 4.358, -1.532], [2.179, 4.358, 0.0], [-2.179, 4.358, 0.0], [2.179, 2.179, 1.544], [2.179, 6.537, 1.544], [0.0, 6.537, 3.088], [0.0, 2.179, 3.088], [0.0, 0.0, 4.62], [0.0, 4.358, 4.62], [2.179, 4.358, 6.152], [-2.179, 4.358, 6.152], [2.174, 2.197, 7.698], [2.174, 6.519, 7.698], [-0.009, 2.362, 9.245], [-0.01, 6.341, 9.244], [-3.787, 4.351, 10.317], [-0.111, 2.202, 12.238], [-0.111, 6.495, 12.239], [2.067, 4.35, 12.217], [-2.362, 4.349, 12.511], [-0.171, 4.348, 13.924], [2.014, 2.178, 13.93], [2.014, 6.52, 13.931], [4.177, 4.349, 13.969], [-0.151, 2.169, 15.665], [-2.329, 4.349, 15.656], [2.023, 4.349, 15.666], [-0.15, 6.529, 15.666], [-0.152, 4.349, 17.361], [2.028, 2.169, 17.358], [2.028, 6.528, 17.358], [4.208, 4.349, 17.357], [-0.15, 2.17, 19.057], [-2.33, 4.348, 19.043], [2.03, 4.349, 19.048], [-0.15, 6.527, 19.056], [-0.15, 4.351, 20.744], [2.026, 2.169, 20.739], [2.032, 6.527, 20.74], [4.208, 4.345, 20.732], [-0.15, 2.158, 22.432], [-2.334, 4.349, 22.448], [2.035, 4.349, 22.452], [-0.149, 6.535, 22.421]]}}, {"contact_face": "(110)", "contact_strains_percent": [0.3, -5.4], "area_angstrom2": 57.0, "formula": "Al14Ga15Ru22Sb27Zr24", "electron_barrier_eV": 0.56, "hole_barrier_eV": 0.29, "interface_energy_J_per_m2": 0.79, "rough_electron_barriers_at_the_semiconductors_upper_and_lower_faces_from_the_field_in_its_middle_eV": [0.7, 0.43], "k_mesh": [4, 4, 1], "largest_force_eV_per_angstrom": 0.045, "relaxation_settled": true, "thickest_mixed_layer_angstrom": 0.9, "contact_atoms": 46, "contact_atoms_over_3.6_angstrom_from_the_semiconductors": 25, "structure_from_the_learned_potential": {"lattice_angstrom": [[4.358, 4.358, 0.0], [-8.716, 4.358, 0.0], [-1.4, 1.24, 41.466]], "species": ["Zr", "Zr", "Ru", "Zr", "Ru", "Zr", "Ru", "Ru", "Ga", "Ru", "Ru", "Zr", "Zr", "Ga", "Zr", "Ga", "Sb", "Sb", "Sb", "Al", "Al", "Al", "Sb", "Sb", "Sb", "Ga", "Ga", "Ga", "Sb", "Sb", "Sb", "Al", "Al", "Al", "Sb", "Sb", "Sb", "Ga", "Ga", "Ga", "Sb", "Sb", "Sb", "Al", "Al", "Al", "Sb", "Sb", "Sb", "Ga", "Ga", "Ga", "Sb", "Sb", "Sb", "Al", "Al", "Al", "Sb", "Sb", "Sb", "Ga", "Ga", "Ga", "Sb", "Zr", "Sb", "Sb", "Al", "Al", "Zr", "Zr", "Zr", "Zr", "Ru", "Ru", "Ru", "Ru", "Ru", "Ru", "Ru", "Ru", "Zr", "Zr", "Zr", "Zr", "Zr", "Zr", "Zr", "Zr", "Ru", "Ru", "Ru", "Ru", "Zr", "Zr", "Zr", "Zr", "Ru", "Ru", "Ru", "Ru"], "cartesian_positions_angstrom": [[1.55, 2.788, -17.053], [-1.726, 6.058, -16.991], [-4.436, 6.614, -17.089], [-0.628, 0.63, -17.0], [-6.656, 4.426, -17.034], [-3.94, 3.845, -16.941], [1.037, 5.493, -17.008], [-1.194, 3.357, -16.979], [-5.467, 5.596, -14.98], [2.67, 3.808, -14.867], [-2.903, 5.0, -14.834], [-0.063, 4.571, -14.61], [-3.439, 7.607, -14.627], [0.666, 1.792, -14.487], [-2.145, 2.244, -14.49], [-4.803, 3.141, -14.103], [2.008, 4.335, -12.35], [-2.031, 4.456, -12.34], [-6.571, 4.37, -12.223], [-2.169, 2.203, -10.874], [2.196, 2.226, -10.734], [-2.2, 6.548, -10.696], [-0.021, 2.178, -9.258], [-4.321, 2.178, -9.253], [-4.368, 6.535, -9.175], [-4.36, 4.33, -7.682], [-0.003, 0.021, -7.683], [0.003, 4.358, -7.703], [-6.537, 4.358, -6.152], [2.179, 4.358, -6.152], [-2.179, 4.358, -6.152], [-2.179, 6.537, -4.608], [-6.537, 6.537, -4.608], [-2.179, 2.179, -4.608], [-4.358, 2.179, -3.064], [-4.358, 6.537, -3.064], [0.0, 2.179, -3.064], [-4.358, 4.358, -1.532], [0.0, 0.0, -1.532], [0.0, 4.358, -1.532], [-6.537, 4.358, 0.0], [2.179, 4.358, 0.0], [-2.179, 4.358, 0.0], [-2.179, 6.537, 1.544], [-6.537, 6.537, 1.544], [-2.179, 2.179, 1.544], [-4.358, 2.179, 3.088], [-4.358, 6.537, 3.088], [0.0, 2.179, 3.088], [-4.358, 4.358, 4.62], [0.0, 0.0, 4.62], [0.0, 4.358, 4.62], [-6.537, 4.358, 6.152], [2.179, 4.358, 6.152], [-2.179, 4.358, 6.152], [-2.241, 6.512, 7.642], [-6.544, 6.557, 7.698], [-2.141, 2.189, 7.749], [-0.093, 6.467, 9.119], [-4.367, 6.47, 9.251], [0.078, 2.153, 9.388], [-5.175, 4.091, 10.734], [-7.722, 4.31, 10.779], [0.289, 4.444, 10.916], [-2.129, 1.717, 11.808], [-4.211, 6.287, 12.181], [-1.478, 5.617, 12.852], [1.774, 2.363, 12.931], [-3.781, 3.497, 13.044], [-0.307, 0.265, 13.129], [0.167, 4.031, 14.912], [-2.043, 1.864, 14.924], [-5.31, 5.114, 15.054], [-3.09, 7.318, 15.055], [-2.609, 4.586, 15.096], [2.912, 3.474, 15.149], [-4.773, 2.383, 15.16], [0.7, 1.325, 15.211], [1.239, 5.115, 17.352], [-0.95, 2.953, 17.358], [-4.2, 6.204, 17.397], [-6.384, 4.028, 17.413], [-3.654, 3.469, 17.405], [-1.473, 5.644, 17.399], [-0.404, 0.235, 17.421], [1.781, 2.415, 17.422], [-5.29, 5.114, 19.757], [0.146, 4.034, 19.746], [-3.114, 7.297, 19.75], [-2.034, 1.858, 19.757], [-4.75, 2.388, 19.763], [0.692, 1.31, 19.755], [-2.581, 4.576, 19.766], [2.874, 3.483, 19.762], [1.792, 2.384, 22.089], [-1.493, 5.67, 22.101], [-0.391, 0.219, 22.102], [-3.67, 3.492, 22.128], [-6.385, 4.02, 22.108], [-0.952, 2.95, 22.084], [-4.215, 6.206, 22.125], [1.242, 5.117, 22.088]]}, "structure_relaxed_in_r2scan": {"lattice_angstrom": [[4.358, 4.358, 0.0], [-8.716, 4.358, 0.0], [-1.401, 1.269, 41.47]], "species": ["Zr", "Zr", "Ru", "Zr", "Ru", "Zr", "Ru", "Ru", "Ga", "Ru", "Ru", "Zr", "Zr", "Ga", "Zr", "Ga", "Sb", "Sb", "Sb", "Al", "Al", "Al", "Sb", "Sb", "Sb", "Ga", "Ga", "Ga", "Sb", "Sb", "Sb", "Al", "Al", "Al", "Sb", "Sb", "Sb", "Ga", "Ga", "Ga", "Sb", "Sb", "Sb", "Al", "Al", "Al", "Sb", "Sb", "Sb", "Ga", "Ga", "Ga", "Sb", "Sb", "Sb", "Al", "Al", "Al", "Sb", "Sb", "Sb", "Ga", "Ga", "Ga", "Sb", "Zr", "Sb", "Sb", "Al", "Al", "Zr", "Zr", "Zr", "Zr", "Ru", "Ru", "Ru", "Ru", "Ru", "Ru", "Ru", "Ru", "Zr", "Zr", "Zr", "Zr", "Zr", "Zr", "Zr", "Zr", "Ru", "Ru", "Ru", "Ru", "Zr", "Zr", "Zr", "Zr", "Ru", "Ru", "Ru", "Ru"], "cartesian_positions_angstrom": [[1.53, 2.756, -17.008], [-1.71, 6.048, -16.968], [-4.449, 6.584, -17.087], [-0.628, 0.616, -16.981], [-6.659, 4.392, -17.046], [-3.93, 3.813, -16.919], [1.01, 5.496, -17.017], [-1.169, 3.317, -16.985], [-5.487, 5.553, -14.977], [2.702, 3.795, -14.852], [-2.914, 5.038, -14.833], [-0.075, 4.602, -14.563], [-3.474, 7.574, -14.602], [0.68, 1.872, -14.33], [-2.105, 2.237, -14.504], [-4.712, 3.132, -13.983], [2.025, 4.342, -12.341], [-2.004, 4.456, -12.333], [-6.572, 4.376, -12.25], [-2.193, 2.213, -10.871], [2.216, 2.223, -10.738], [-2.228, 6.538, -10.698], [-0.022, 2.184, -9.265], [-4.342, 2.181, -9.247], [-4.374, 6.543, -9.158], [-4.358, 4.332, -7.672], [-0.004, 0.035, -7.678], [0.003, 4.355, -7.7], [-6.537, 4.358, -6.152], [2.179, 4.358, -6.152], [-2.179, 4.358, -6.152], [-2.179, 6.537, -4.608], [-6.537, 6.537, -4.608], [-2.179, 2.179, -4.608], [-4.358, 2.179, -3.064], [-4.358, 6.537, -3.064], [0.0, 2.179, -3.064], [-4.358, 4.358, -1.532], [0.0, 0.0, -1.532], [0.0, 4.358, -1.532], [-6.537, 4.358, 0.0], [2.179, 4.358, 0.0], [-2.179, 4.358, 0.0], [-2.179, 6.537, 1.544], [-6.537, 6.537, 1.544], [-2.179, 2.179, 1.544], [-4.358, 2.179, 3.088], [-4.358, 6.537, 3.088], [0.0, 2.179, 3.088], [-4.358, 4.358, 4.62], [0.0, 0.0, 4.62], [0.0, 4.358, 4.62], [-6.537, 4.358, 6.152], [2.179, 4.358, 6.152], [-2.179, 4.358, 6.152], [-2.219, 6.516, 7.646], [-6.53, 6.557, 7.693], [-2.127, 2.189, 7.746], [-0.07, 6.464, 9.128], [-4.349, 6.473, 9.245], [0.108, 2.179, 9.358], [-5.179, 4.084, 10.73], [-7.779, 4.322, 10.747], [0.315, 4.448, 10.95], [-2.122, 1.776, 11.88], [-4.237, 6.269, 12.202], [-1.521, 5.62, 12.87], [1.751, 2.344, 12.956], [-3.82, 3.503, 13.04], [-0.324, 0.242, 13.112], [0.13, 4.012, 14.959], [-2.067, 1.849, 14.95], [-5.33, 5.112, 15.069], [-3.114, 7.31, 15.069], [-2.627, 4.575, 15.121], [2.874, 3.479, 15.164], [-4.802, 2.382, 15.172], [0.678, 1.308, 15.222], [1.226, 5.111, 17.383], [-0.965, 2.943, 17.389], [-4.216, 6.203, 17.431], [-6.4, 4.029, 17.462], [-3.675, 3.469, 17.444], [-1.491, 5.643, 17.441], [-0.419, 0.226, 17.465], [1.765, 2.407, 17.462], [-5.303, 5.115, 19.786], [0.136, 4.035, 19.775], [-3.124, 7.29, 19.783], [-2.047, 1.859, 19.784], [-4.762, 2.392, 19.786], [0.681, 1.307, 19.781], [-2.587, 4.574, 19.791], [2.862, 3.483, 19.79], [1.784, 2.388, 22.132], [-1.5, 5.666, 22.149], [-0.402, 0.218, 22.124], [-3.68, 3.49, 22.164], [-6.385, 4.023, 22.106], [-0.952, 2.956, 22.088], [-4.221, 6.214, 22.141], [1.236, 5.118, 22.112]]}}], "notes_on_the_results": {"notes": ["in cell 1 the two interfaces together are rich in the semiconductor's anions, as the search could choose among a face's endings and add atoms; a real contact with fewer to draw on could have another barrier", "the search could add or remove atoms at the chemical potentials given, as if from a reservoir, and the interface energy includes what that gained; had the two crystals been their only source, with pure elements left over or the alloy's proportions shifted, the same cells would give 0.96 J/m², or less if those elements reacted in turn", "along (001) this ordered alloy is a stack of pure planes, and the search tried only three of each face's four endings, so which parent compound's layer meets the contact, and a surplus of up to a plane, may come from that limit or from only a slight preference"]}, "run_times": ["structure search with the learned potential PET-MAD, 3 runs (65 to 170 atoms): 495 to 938 s each on 16 vCPUs (AMD EPYC).", "r²SCAN relaxation in our DFT code, 3 runs (65 to 170 atoms): 66 to 506 s each on 16 vCPUs (AMD EPYC, Intel Xeon).", "r²SCAN single point in our DFT code (170 atoms): 674 s on 60 vCPUs (AMD EPYC).", "r²SCAN single point in our DFT code, 2 runs (65 to 102 atoms): 70 to 147 s each on 16 vCPUs (AMD EPYC, Intel Xeon)."]}